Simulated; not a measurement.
{"formula": "Y6AuIn5", "space_group": "Cmmm", "property": "optical response and colour of a metal", "method": {"name": "r²SCAN", "program": "dft", "known_error": "In our tests on 21 metals, its reflectance near 633 nm missed the measured one by 4 percentage points in the median, but by 19 to 28 in copper, TiN and AuAl₂, and in an earlier test by 38 in VN."}, "notes": ["The spectrum is that of independent particles, without local fields or spin–orbit coupling. The free electrons' damping isn't calculated, but taken as 0.1 eV. The transitions between bands are smeared by 0.1 eV, and their lifetimes, which would smooth peaks and dips, are left out.", "A reflectance is a flat surface's at normal incidence, and the colour is that of its mirror reflection in daylight. They and ε are means over polarisations. The film is free-standing and has that mean ε, and the sunlight is AM1.5G. The sphere is far smaller than the wavelength, and a value for a range is a mean over photon energy.", "The lowest plasmon is taken as the first energy at which ε₁ rises through zero with an ε₂ under 2, or under 5 if that zero is sharp. The strongest peak of energy loss can lie far higher. Over 8 eV ε₁ often grazes zero, so the plasmon can be many eV wide, and another zero could have counted. Its energy hasn't been tested against measurement."], "values": {"unscreened_plasma_energy_of_free_electrons_eV": 2.92, "least_unscreened_plasma_energy_over_polarisations_eV": 2.86, "polarisation_of_plasmon_and_onset": "none, as they are those of the mean ε", "lowest_plasmon_eV": 12.24, "interband_onset_eV": null, "reflectance_percent": {"450 nm": 57, "550 nm": 56, "633 nm": 58, "650 nm": 58}, "permittivity_at_633_nm": {"ε1": -2.3, "ε2": 24}, "interband_ε2": {"0.5 eV": 22, "0.75 eV": 25, "1 eV": 30, "1.25 eV": 35, "1.5 eV": 31, "2 eV": 23, "3 eV": 12, "5 eV": 5.9}, "plasmonic_quality_−ε1/ε2_at_633_nm": 0.1, "colour_CIELAB": {"L*": 80, "a*": 2, "b*": 0, "C*": 2}, "sunlight_absorbed_by_an_opaque_piece_percent": 42, "daylight_through_a_10_nm_film_percent": 22, "width_of_hyperbolic_range_eV": 0.0, "absorption_of_a_small_sphere_in_water_um2_per_um3": {"400 to 700 nm": 15, "700 to 1350 nm": 4.1}, "mean_interband_ε2_from_800_to_2500_nm": 29}, "structure": {"cell": {"a": 5.259, "b": 15.793, "c": 7.51}, "sites": [["Y", "4k", 0, 0, 0.2416], ["Y", "8n", 0, 0.3377, 0.2463], ["Au", "2b", 0.5, 0, 0], ["In", "2c", 0.5, 0, 0.5], ["In", "4i", 0, 0.1678, 0], ["In", "4j", 0, 0.1685, 0.5]], "relaxed_in": "r²SCAN", "starting_structure": "a calculated one from the Alexandria database"}, "ground_state": {"method": "r²SCAN", "program": "dft", "energy_above_hull_meV_per_atom": 43, "magnetic_order": "none"}, "notes_on_the_results": {"notes": ["The free electrons' plasma energy is 2.92 eV (2.9 along a, 3.0 along b and 2.9 along c). The mean ε₁ first rises through zero at 0.60 eV, but with an ε₂ of 24 that is too damped to count as a plasmon. The lowest zero that is sharp, or has little loss, is the plasmon at 12.24 eV.", "Up to 8 eV, the mean ε₂ of the transitions between bands has local peaks of 36 at 1.2 eV and 8.0 at 5.9 eV. It is already over 1 at 0.3 eV, the lowest energy that is looked at, so no onset is given. A clear window, in which it stays under 1 just above the plasmon, is looked for only where the plasmon lies under 5 eV.", "The absorption of a small sphere of it in water has no strong, clear peak between 0.5 and 5 eV, but rises to 71 μm² per μm³ by 5 eV. The sphere's plasmon needs ε₁ near −3.5 and a small ε₂.", "From 5.20 eV to 5.43 eV, ε₁ is negative for one polarisation and positive for another, and that is the widest of several such stretches. But to count as hyperbolic it has to be larger in size than ε₂ in both, and no such range is 0.05 eV wide. Within that stretch it comes nearest at 5.32 eV, where ε is −0.52 + 6.2i along a, 0.13 + 6.3i along b and −0.19 + 5.7i along c."]}, "run_times": {"this_property": ["r²SCAN single point with independent-particle optics (12 atoms, 192 k-points, 96-point k-mesh for the optics, 193 bands, k·p interpolation between the k-points): 2.5 min on 4 vCPUs (AMD EPYC)."]}}